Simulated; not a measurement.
{"formula": "LuYO2(O2)", "space_group": "Cm", "property": "relaxed structure and formation energy", "method": {"name": "r²SCAN", "program": "dft", "known_error": "On oxides and halides in our tests, it missed measured formation enthalpies by 0.07 eV per atom and volumes by 1% on average. Its competing phases and elements may have used any of our builds. Put on one zero, their energies agreed within 0.13 meV per atom in nine of ten, but about one magnetic run in fifty ended in another state."}, "notes": ["A learned potential took the relaxation's first steps, and DFT finished it. No distortion of lower symmetry was looked for, except any that an order of spins or orbitals brings, so the crystal may be unstable against one.", "The hull is built from a list of measured and predicted phases of these elements, in the same method. Most of those were relaxed by a learned potential and then loosely by DFT, which in a few left the potential's cell as it was.", "In our tests the cohesive energies of 22 transition metals missed by 0.4 eV per atom on average, and a compound carries its elements' errors in proportion.", "A label such as O1 counts that element's sites, in the structure's order.", "The formation energy is relative to hcp Lu (ferromagnetic in r²SCAN, unlike the real metal; the moments lower that metal by about 25 meV per Lu atom), hcp Y (ferromagnetic in r²SCAN, unlike the real metal; the moments lower that metal by about 40 meV per Y atom) and O₂ molecules.", "Our list of phases has no other structure of this formula, so none was compared.", "The gap in r²SCAN is typically 20 to 30% too narrow, by our tests."], "structure": {"cell": {"a": 6.77, "b": 3.65, "c": 6.103, "beta": 96.04}, "sites": [["Lu", "2a", 0, 0, 0], ["Y", "2a", 0.3635, 0, 0.457], ["O", "2a", 0.0346, 0, 0.3693], ["O", "2a", 0.327, 0, 0.0773], ["O", "2a", 0.5872, 0, 0.7842], ["O", "2a", 0.7745, 0, 0.6817]], "relaxed_in": "r²SCAN", "before_relaxation": {"source": "a calculated one from the Alexandria database", "space_group": "Cm", "cell": {"a": 6.812, "b": 3.667, "c": 6.138, "beta": 95.84}, "sites": [["Lu", "2a", 0, 0, 0], ["Y", "2a", 0.362, 0, 0.4562], ["O", "2a", 0.0338, 0, 0.3668], ["O", "2a", 0.3268, 0, 0.0763], ["O", "2a", 0.5862, 0, 0.7856], ["O", "2a", 0.7762, 0, 0.6843]]}}, "values": {"formation_energy_eV_per_atom": -3.209, "energy_above_hull_meV_per_atom": 17, "cohesive_energy_eV_per_atom": 6.51, "band_gap_eV": 4.37, "gap_is_direct": true, "least_direct_gap_eV": 4.37, "density_g_per_cm3": 7.26, "volume_Å3_per_atom": 12.5, "magnetic_order": "none", "dimensions_of_bonding": 3, "is_polar": true, "nearest_neighbours_Å": {"O–O": 1.47, "Lu–O": 2.21, "Y–O": 2.23}, "neighbours": {"Lu": "7 O at 2.21 to 2.36 Å [1 more O at 2.96 Å]", "Y": "7 O at 2.23 to 2.40 Å [1 more O at 2.97 Å]", "O1": "3 Y (1 at 2.23 and 2 at 2.26 Å) and 1 Lu at 2.24 Å", "O2": "3 Lu (1 at 2.21 and 2 at 2.25 Å) and 1 Y at 2.30 Å", "O3": "1 O at 1.47 Å, 2 Lu at 2.36 Å and 1 Y at 2.38 Å", "O4": "1 O at 1.47 Å, 1 Lu at 2.34 Å and 2 Y at 2.40 Å"}, "shortest_distances_of_other_pairs_Å": {"Lu–Y": 3.52, "Lu–Lu": 3.65, "Y–Y": 3.65}, "lowest_mixture_of_other_formulas": [{"formula": "Lu2O3", "space_group": "Ia-3", "share_of_atoms": 0.417, "formation_energy_eV_per_atom": -3.86, "structure_is_from": "the Materials Project"}, {"formula": "Y2O3", "space_group": "Ia-3", "share_of_atoms": 0.417, "formation_energy_eV_per_atom": -3.871, "structure_is_from": "the Materials Project"}, {"formula": "O2", "space_group": "C2/m", "share_of_atoms": 0.167, "formation_energy_eV_per_atom": -0.028, "structure_is_from": "the Materials Project"}], "energy_above_that_mixture_meV_per_atom": 17}, "notes_on_the_results": {"notes": ["Through its 7 O, Lu shares edges with 2 Lu and 5 Y, and corners with 4 Lu. Through its 7 O, Y shares edges with 5 Lu and 2 Y, and corners with 4 Y.", "No moments survive from a start with parallel spins.", "The band gap is direct, at a point near k = (0.96, 0, 0.09). Here k is in the reciprocal axes of the conventional cell."]}, "run_times": {"relaxation_and_ground_state": ["The learned potential PET-MAD, first guess at the structure, which DFT may not use (6 atoms): 15 s on 4 vCPUs (Intel Xeon).", "r²SCAN single point, 2 runs (6 atoms): 10 s (480 k-points) and 16 s (128 k-points, spin-polarised) on 4 vCPUs (Intel Xeon).", "r²SCAN relaxation (6 atoms, 128 k-points, 6 steps): 9 s on 4 vCPUs (Intel Xeon Platinum 8488C).", "r²SCAN single point with band energies, 3 runs (6 atoms, 128 k-points): from 5 s (bands at 10 k-points) to 16 s (bands at 29 k-points) on 4 vCPUs (AMD EPYC), summing to 31 s.", "Together these used 5.4 vCPU-minutes."]}}